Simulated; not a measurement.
{"property": "adsorption energy", "adsorbate": "C2H4", "adsorbate_name": "ethylene", "adsorbate_formula": "C2H4", "surface": "bare Cu(100)", "definition": "The energy of the slab with one adsorbate, less those of the relaxed clean slab and the free adsorbate, so that a negative one means binding. It has no zero-point, thermal or spin–orbit term.", "method": "Plane-wave PAW DFT, with a dipole correction and Gaussian smearing of 0.2 eV, extrapolated to none. r²SCAN+rVV10 relaxed the slabs at a cutoff of 570 eV with a shifted 2×2 mesh, and their energies are single points with a shifted 4×4 mesh. rev-vdW-DF2, vdW-DF2 and RPBE each relaxed the lowest structure and its references again, with no search of its own (so a looser form may be lower in it) and with the slab scaled to its own lattice, at 510 eV (570 for vdW-DF2). The free adsorbate is in a box, at Γ with 0.01 eV of smearing. The DFT code's cutoffs are the middle of a smooth edge, and its single points have its search for lower electronic states. The slab's runs have no spin.", "slab": "The slab was cut from the bulk crystal, with 4 atomic layers. The lowest 2 are held at the bulk's places. Its cell has 64 Cu, and one adsorbate on one side, which is 0.99 per nm².", "search": "The learned potential PET-MAD with D3 and another learned potential proposed poses from 208 starts and 48 further moves. DFT took a few steps in 10 trials, and went on to relax 5. The search was for the whole molecule, and didn't look for its reactions, whose products may lie much lower. Starts were put in contact, so a barrier may lie between the gas and a structure here.", "known_errors": "Against 16 measured energies of NH₃ and small organic molecules on Cu, Ag, Au and Pt, r²SCAN+rVV10 failed our check. It missed them by 0.22 eV on average (31% of their mean), always binding too strongly, and changes between like cases by 0.22 eV (42%). The other methods' errors in the energies were 11% in rev-vdW-DF2, 34% in vdW-DF2 and 55% in RPBE (4 cases). Against the RPA on its own structures, on Cu, Ru, Mo and TiN, r²SCAN+rVV10 bound molecules more strongly by 0.42 eV on average (44%, in 38 cases), and atoms and radicals by 0.45 eV (12%, in 17). rev-vdW-DF2 did so by 21% and 13%. In 70 random cases, two searches that were at least as thorough as this one differed by over 0.05 eV in five (by up to 1.2 eV, or about 50%), and in a sixth only one of them found a minimum with the molecule whole. So a lower structure is missed in a few per cent or more. In 25 cases, 1.3 to 2 times the area moved the energy by 0.02 eV on average (1%), and 0.19 at most. On ten metallic faces two more held layers moved CO's and O's energies by 0.06 eV on average (2%), and by 0.13 at most.", "adsorption_energy_eV": {"r²SCAN+rVV10": -0.77, "rev-vdW-DF2": -0.55, "vdW-DF2": -0.26, "RPBE": 0.01}, "agreement": "The functionals disagree on the sign, which is negative only in r²SCAN+rVV10, rev-vdW-DF2 and vdW-DF2. They span 0.78 eV, or 101% of r²SCAN+rVV10's value.", "in_r²SCAN+rVV10": {"geometry": {"about": "A bond here is a distance within 0.4 Å of the sum of two covalent radii, or 0.3 Å with H.", "binding": "2 of its C are each bonded to 1 Cu of the surface.", "bonds_to_the_surface": {"adsorbate C (which had bonds to 1 C and 2 H) to surface Cu": {"ang": [2.18, 2.18], "bond_index_ICOBI": [0.2, 0.2]}}, "height_of_its_lowest_C_over_the_outermost_Cu_ang": 2.27, "its_most_changed_bonds_free_and_adsorbed_ang": {"C–C": [[1.325, 1.369]], "C–H": [[1.083, 1.086], [1.083, 1.086], [1.084, 1.086], [1.084, 1.085]]}, "largest_move_in_the_slab_but_for_H_ang": {"Cu": 0.2}, "shortest_distance_to_its_periodic_images_ang": 7.02}, "parts_of_the_energy_eV": {"straining_the_slab": 0.09, "straining_the_adsorbate": 0.14, "joining_the_two_in_those_shapes": -1.0}, "rVV10's_term_within_the_whole_eV": -0.25, "bader_charges_e": {"net_on_the_adsorbate's_atoms": -0.06, "at_its_closest_bonds_before_and_after": {"adsorbate C (which had bonds to 1 C and 2 H)": [-0.03, -0.12], "surface Cu": [-0.02, 0.17]}}, "dipole_of_the_free_adsorbate_debye": 0.0, "work_function_clean_and_covered_eV": [4.66, 4.17], "d_band_centre_of_the_clean_site_from_the_fermi_level_eV": {"Cu": -2.5}, "vibrations": {"about": "Harmonic and unscaled. The slab is fixed but for atoms bonded to the adsorbate (unless 6.5 or more times as heavy as their partner), so some modes are partly the slab's. The zero-point change is with all of it fixed. The adsorbed list has only modes with over 12% of their kinetic energy on the adsorbate. Modes against the surface are rough, and those under 100 cm⁻¹ aren't listed.", "free_per_cm": [3224, 3194, 3133, 3119, 1683, 1470, 1380, 1245, 1078, 973, 967, 831], "adsorbed_per_cm": [3192, 3167, 3093, 3090, 1544, 1433, 1278, 1214, 953, 900, 892, 807, 512, 313, 228, 115], "change_of_zero_point_energy_on_adsorption_eV": 0.03}, "other_relaxed_structures": [{"binding": "2 of its C are each bonded to 2 Cu of the surface.", "closest_bonds": ["adsorbate C (which had bonds to 1 C and 2 H) to surface Cu, 2.14 Å", "adsorbate C (which had bonds to 1 C and 2 H) to surface Cu, 2.15 Å"], "energy_from_the_same_zero_eV": -0.6}], "structure": {"about": "In Å, from the slab's nearest atom, with z along the outward normal.", "cell_ang": [[10.07, 0.0, 0.0], [0.0, 10.07, 0.0], [0.0, 0.0, 26.0]], "adsorbate": ["C 0.49 0.48 2.07", "C -0.48 -0.48 2.07", "H 0.24 1.53 2.20", "H 1.54 0.22 2.19", "H -0.23 -1.53 2.19", "H -1.53 -0.22 2.20"], "nearest_atoms_of_the_slab": ["Cu 0.00 0.00 0.00", "Cu 2.55 0.01 -0.21", "Cu -0.01 -2.55 -0.21", "Cu -2.55 -0.01 -0.21", "Cu 0.01 2.55 -0.21", "Cu 2.53 2.53 -0.22", "Cu -2.53 -2.53 -0.22", "Cu 2.52 -2.52 -0.21", "Cu -2.52 2.52 -0.21", "Cu 1.24 1.24 -1.91"]}}, "as_the_other_functionals_relaxed_it": {"rev-vdW-DF2": {"lattice_longer_by_percent": 1.3, "bond_from_its_C_to_Cu_ang": 2.23}, "vdW-DF2": {"lattice_longer_by_percent": 5.4, "binding": "No atom of it is within bonding distance of the surface, and it has no ordinary hydrogen bond.", "distance_from_its_C_to_Cu_ang": 2.96}, "RPBE": {"lattice_longer_by_percent": 3.2, "bond_from_its_C_to_Cu_ang": 2.32}}, "orbital_levels_from_the_vacuum_eV": {"about": "An empty level within 1.2 eV of the vacuum is left out.", "r²SCAN+rVV10": {"free_adsorbate": {"highest_filled": -6.95}}}, "runs_below": "They are those on the slab with its adsorbate, and any that ran out of memory. The references' had like inputs, and are left out with their warnings. The first steps were stopped after six on purpose, which the DFT code can call a failure.", "run_times": ["relaxations with a learned potential, and not DFT (70 atoms): 5 s on one shared H100.", "search for poses with the learned potential PET-MAD-S 1.6.0 and D3 (70 atoms): 623 s on 16 vCPUs (AMD EPYC).", "r²SCAN+rVV10 first steps from several poses in the DFT code, 3 runs (70 atoms): 584 to 1,113 s each on 8 vCPUs (AMD EPYC, Intel Xeon).", "r²SCAN+rVV10 relaxation, 3 runs (70 atoms): 381 to 1,037 s each on 8 vCPUs (Intel Xeon).", "r²SCAN+rVV10 forces at displaced structures, for vibrations, in the DFT code (70 atoms): 5,700 s on 8 vCPUs (Intel Xeon).", "r²SCAN+rVV10 single point, 2 runs (70 atoms): 227 to 413 s each on 16 vCPUs (AMD EPYC).", "rev-vdW-DF2 relaxation (70 atoms): 464 s on 8 vCPUs (Intel Xeon).", "rev-vdW-DF2 single point (70 atoms): 102 s on 16 vCPUs (AMD EPYC).", "vdW-DF2 relaxation (70 atoms): 1,045 s on 8 vCPUs (Intel Xeon).", "vdW-DF2 single point (70 atoms): 149 s on 16 vCPUs (Intel Xeon).", "RPBE relaxation (70 atoms): 525 s on 8 vCPUs (Intel Xeon).", "RPBE single point (70 atoms): 59 s on 16 vCPUs (AMD EPYC)."]}